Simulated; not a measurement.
{"formula": "Ca2SnBi2", "space_group": "P6_3/mmc", "property": "band gap", "method": {"name": "HSE06, without phonons or spin–orbit coupling, but for the values that name the coupling", "program": "dft", "known_error": "In our tests HSE06 closed several narrow gaps, of up to 0.3 eV, and an optical one of 0.75 eV. A zero can also be false where the real crystal has a lower symmetry."}, "values": {"band_gap_eV": 0.0, "band_gap_with_spin_orbit_eV": 0.0}, "structure": {"cell": {"a": 5.163, "c": 13.856}, "sites": [["Ca", "4f", "1/3", "2/3", 0.6], ["Sn", "2b", 0, 0, 0.25], ["Bi", "2a", 0, 0, 0], ["Bi", "2c", "1/3", "2/3", 0.25]], "relaxed_in": "r²SCAN+rVV10", "starting_structure": "a calculated one from the Alexandria database"}, "ground_state": {"method": "r²SCAN+rVV10", "program": "dft", "energy_above_hull_meV_per_atom": 104, "band_gap_eV": 0.0, "band_gap_with_spin_orbit_eV": 0.0, "magnetic_order": "none"}, "notes_on_the_results": {"notes": ["When HSE06 is made self-consistent with spin–orbit coupling, there is still no gap.", "The remaining notes are on the crystal's structure and ground state.", "Spin–orbit coupling takes the ground state's density of states at the Fermi level from 0.19 to 0.14 per eV per atom."]}, "run_times": {"this_property": ["HSE06 single point with band energies (10 atoms, 54 k-points, bands at 4 k-points): 52 s on 16 vCPUs (Intel Xeon).", "r²SCAN+SOC single point with band energies (10 atoms, 147 k-points, with a search for the band edges over many further k-points): 14 s on 16 vCPUs (Intel Xeon).", "HSE06+SOC single point with band energies (10 atoms, 54 k-points, bands at 1 k-point): 2.8 min on 32 vCPUs (Intel Xeon).", "r²SCAN single point, 2 runs (10 atoms): 7 s (50 k-points) and 27 s (400 k-points) on 4 vCPUs.", "r²SCAN single point with band energies (10 atoms, 192 k-points, bands at 87 k-points): 49 s on 16 vCPUs (Intel Xeon).", "Together these used 2.1 vCPU-hours."]}}